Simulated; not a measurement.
{"formula": "TaAu5", "space_group": "C2/m", "property": "orbital make-up of the electronic states", "method": {"name": "r²SCAN, with Löwdin's projections of the states", "program": "our DFT code", "known_error": "In our tests on 61 crystals, our DFT code and VASP agreed within 0.05 eV on a centre and 1 point on a share nine times in ten, but another choice of orbitals often changes a share by 10 to 60% of itself, and typically moves a centre by 0.1 eV, or by 0.3 for an early metal's d and 0.7 for a metal's p."}, "notes": ["Our DFT code projects the states on free atoms' orbitals, made orthogonal by Löwdin's method, and our own script averages over energy, so counts and shares are approximate.", "A shell's centre is the mean energy of the middle 80% of its filled states, over all its element's atoms, and its marks are the means around their 10% and 90% points. Its count includes its share of the bonds, so a formally empty shell has one too.", "Energies are from the Fermi level, and states are counted down to −12 eV, or −17 for Ta 5d. A shell may have gaps between its marks, so its centre is a mean and needn't be a level. Weight in a distant band can pull a mark far out, and the centre too.", "Densities of states are of both spins, and are converged to about 5%, except beside narrow peaks and in dips. Those at the Fermi level are averaged over about 0.1 eV, so beside a steep edge they take in its tail.", "The rest of the states lies in shells that aren't named, such as most elements' outer s, or in no orbital, as between the atoms. Most metals' empty p shells aren't projected on, so their neighbours' counts and shares take in part of that weight.", "These states are calculated without spin–orbit coupling, which would split Au 5d and Ta 5d."], "caution": "The crystal's structure or ground state is in some doubt; see the notes after the results.", "structure": {"cell": {"a": 12.309, "b": 2.862, "c": 6.222, "beta": 105.01}, "sites": [["Ta", "2a", 0, 0, 0], ["Au", "2c", 0, 0, 0.5], ["Au", "4i", 0.3346, 0, 0.6738], ["Au", "4i", 0.3396, 0, 0.161]], "relaxed_in": "r²SCAN", "starting_structure": "a calculated one from the Alexandria database"}, "values": {"filled_shells": {"Ta 5d": {"electrons_per_atom": 4.1, "centre_eV": -2.8, "lower_mark_eV": -6.5, "upper_mark_eV": -0.3}, "Au 5d": {"electrons_per_atom": 9.7, "centre_eV": -4.7, "lower_mark_eV": -6.6, "upper_mark_eV": -2.6}}, "states_at_the_fermi_level_per_eV_per_atom": 0.42, "mean_states_per_eV_per_atom_in_ranges_from_the_fermi_level": {"−1.5 to 0 eV": 0.5, "−0.3 to 0 eV": 0.45, "0 to 0.3 eV": 0.42, "0 to 1.5 eV": 0.47}, "shares_at_the_fermi_level_percent": {"Ta 5d": 50, "Au 5d": 20, "the rest": 30}, "states_at_the_fermi_level_per_eV_per_atom_of_its_element": {"Ta 5d": 1.25, "Au 5d": 0.1}}, "ground_state": {"method": "r²SCAN", "program": "our DFT code", "energy_above_hull_meV_per_atom": 64, "magnetic_order": "none"}, "notes_on_the_results": {"notes": ["Within 1.5 eV of the Fermi level the density of states, per eV and atom and averaged over about 0.1 eV, is highest (0.59) at −1.30 eV. Within 1.5 eV of the Fermi level it is lowest (0.40) at +1.15 eV.", "The remaining notes are on the crystal's structure and ground state.", "Another structure of this formula, one from Alexandria in space group P4/mmm, lies 60 meV per atom below the crystal."]}, "run_times": {"this_property": ["Our DFT code, r²SCAN single point with density of states (6 atoms, 1,014 k-points, 6,336-point k-mesh for the density of states): 67 s on 16 vCPUs (Intel Xeon)."]}}